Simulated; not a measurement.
{"formula": "HgCr2O7", "space_group": "P3_2", "property": "refractive index and optical absorption", "method": {"name": "r²SCAN+rVV10 by independent particles, moved to HSE06's gap, without excitons, local fields, phonons or spin–orbit coupling", "program": "dft", "known_error": "In our tests on 54 crystals with direct gaps over 1.2 eV, it missed the refractive index measured below the gap by 3% on average, while Abbe numbers were about a quarter too high, and absorption near the edge was often only half the measured."}, "notes": ["Local fields would lower the index and the absorption most for light polarised perpendicular to its chains. If p, d or f levels of Hg form a band edge, spin–orbit coupling mixes them, which can brighten a weak or forbidden transition, though not one that parity forbids.", "The chromate ion also absorbs light below this gap, by an excitation within the ion, so the gap is no edge of absorption. The onsets and the Abbe number are then too high, and the index too low.", "The onsets share the error of HSE06's gap. We have no test on chromates, and in our tests on 35 oxides of other early transition metals with wide gaps, HSE06 lay 1.0 eV above the measured edge of absorption on average.", "Coordinates of k are in the reciprocal axes of the conventional cell.", "The remaining notes are on the crystal's structure and ground state.", "The gap in r²SCAN+rVV10 is typically 20 to 30% too narrow, by our tests."], "structure": {"cell": {"a": 7.074, "c": 9.483}, "sites": [["Hg", "3a", 0.0299, 0.2453, 0], ["Cr", "3a", 0.0782, 0.4314, 0.6664], ["Cr", "3a", 0.4032, 0.0892, 0.6721], ["O", "3a", 0.0314, 0.3116, 0.4996], ["O", "3a", 0.0315, 0.2363, 0.7856], ["O", "3a", 0.034, 0.244, 0.2145], ["O", "3a", 0.2988, 0.6758, 0.009], ["O", "3a", 0.4541, 0.3885, 0.9777], ["O", "3a", 0.4655, 0.3935, 0.3605], ["O", "3a", 0.4809, 0.341, 0.676]], "relaxed_in": "r²SCAN+rVV10", "starting_structure": "a calculated one from the Materials Project"}, "values": {"refractive_index_at_long_wavelengths": 2.26, "electronic_permittivity": 5.11, "refractive_index_at_589_nm": 2.39, "refractive_index_at_589_nm_by_polarisation": {"across c": 2.4, "along c": 2.36}, "birefringence_at_long_wavelengths": 0.04, "birefringence_at_589_nm": 0.035, "abbe_number": 13, "onset_of_direct_absorption_at_1_per_μm_eV": 3.44, "onset_above_band_gap_eV": 0.24, "onset_of_direct_absorption_at_10_per_μm_eV": 3.56, "direct_absorption_at_589_nm_per_μm": 0, "efficiency_of_an_ideal_solar_cell_0.5_μm_thick_by_direct_absorption_percent": 1.4}, "ground_state": {"method": "r²SCAN+rVV10", "program": "dft", "energy_above_hull_meV_per_atom": 13, "magnetic_order": "none"}, "notes_on_the_results": {"notes": ["Every transition is moved up by 1.10 eV, which makes the least direct gap 3.44 eV, as in HSE06. The band gap in HSE06 is 3.20 eV, and without phonons nothing is absorbed between the two.", "The transition across r²SCAN+rVV10's least direct gap, at a point near k = (0.24, −0.18, 0.4), is weak: its Kane energy 2|p|²/m is 0.04 eV, as a mean over polarisations. The first transition at that point whose mean Kane energy is 1 eV or more lies 1.19 eV higher.", "Up to 10 eV, the mean ε₂, smoothed by 0.1 eV, has peaks of 6.6 at 4.4 eV and 7.1 at 7.0 eV."]}, "run_times": {"this_property": ["HSE06 single point with band energies (30 atoms, 24 k-points, bands at 2 k-points): 80 s on 16 vCPUs (Intel Xeon).", "r²SCAN+rVV10 single point with independent-particle optics (30 atoms, 48 k-points, 254 bands, k·p interpolation between the k-points): 40 s on 16 vCPUs (AMD EPYC).", "r²SCAN+rVV10 single point with independent-particle optics (30 atoms, 48 k-points, 1 k-point for the optics, 73 empty bands): 37 s on 16 vCPUs (AMD EPYC).", "Together these used 42 vCPU-minutes."]}}